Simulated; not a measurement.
{"formula": "Ca3Zn8", "space_group": "Immm", "property": "surface energy and work function", "of": {"face": "(0 1 0)", "termination": "Ca3Zn8, with Ca3Zn8 at 2.15 Å beneath it as cut"}, "method": {"name": "r²SCAN on a slab", "program": "dft", "known_error": "In our r²SCAN tests, work functions were 0.2 eV too low on average and up to 0.7 (37 faces of 16 crystals), and five elements' mean surface energies within 21% of measurement; compounds' are untested."}, "notes": ["The surface stress is rough: in our test on one face of a metal, it went from 0.8 to 1.9 N/m with the mesh and the thickness.", "The cut breaks 27.0 Ca–Zn (3.14 to 3.48 Å) and 11.6 Zn–Zn (2.50 to 2.92 Å) bonds per nm², for the two new faces together.", "The slab is bare and stoichiometric. A learned potential (PET-OMat) chose its cut and starting positions, from which r²SCAN relaxed it. A reconstruction may have been missed, and no other thickness was tried."], "structure": {"cell": {"a": 3.945, "b": 4.295, "c": 26.316}, "sites": [["Ca", "2a", 0, 0, 0], ["Ca", "4j", 0.5, 0, 0.3515], ["Zn", "4i", 0, 0, 0.2528], ["Zn", "4i", 0, 0, 0.4515], ["Zn", "4j", 0.5, 0, 0.0974], ["Zn", "4j", 0.5, 0, 0.1927]], "relaxed_in": "r²SCAN", "starting_structure": "a calculated one from the Alexandria database", "slab": {"atoms": 55, "thickness_A": 10.7, "surface_cell": {"a": 3.94, "b": 26.32, "gamma": 90.0}}}, "values": {"surface_energy_J_per_m2": 1.0, "work_function_eV": 3.6, "tensile_surface_stress_averaged_over_directions_N_per_m": 0.2, "outer_atoms_move_out_from_slab_middle_A": {"Zn": {"least": -0.21, "greatest": 0.03}, "Ca": -0.09}}, "ground_state": {"method": "r²SCAN", "program": "dft", "energy_above_hull_meV_per_atom": 30, "magnetic_order": "none"}, "run_times": {"this_property": ["The learned potential PET-OMat, first guess at the structure, which DFT may not use (11 atoms): 9 s on 4 vCPUs (AMD EPYC).", "The learned potential PET-OMat, screening and relaxations of candidate slabs, 4 runs (at most 112 atoms): from 45 s (1 face) to 7.8 min (15 faces) on 16 vCPUs (AMD EPYC), summing to 11 min.", "r²SCAN relaxation in a fixed cell, 4 runs (cell with vacuum, 4 steps): from 20 s (11 atoms, 90 k-points) to 3.6 min (66 atoms, 18 k-points) on 16 vCPUs (Intel Xeon), summing to 6.0 min.", "r²SCAN single point, 5 runs: from 55 s (11 atoms, 910 k-points) to 2.5 min (11 atoms, 1,287 k-points) on 16 vCPUs (Intel Xeon), summing to 8.5 min.", "r²SCAN single point, 2 runs (11 atoms, 182 k-points, cell with vacuum): 59 to 70 s each on 4 vCPUs (Intel Xeon).", "Together these used 6.9 vCPU-hours.", "These runs were for 4 cuts of its faces together."]}}